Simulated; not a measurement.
{"material": "amorphous Hf₉₂Si₈ oxide", "family": "amorphous high-κ oxides", "design": {"base": "Hf", "second": "Si", "second_percent": 8, "third": null, "third_percent": 0, "fourth": null, "fourth_percent": 0, "nitrogen": 0}, "nominal_atomic_percent": {"Hf": 30.67, "O": 66.67, "Si": 2.67}, "method": "One cell of this glass, which learned potentials quenched from the melt and DFT then relaxed. One cell's values scatter about the glass's. Springs kept the hot anions from pairing. So fast a quench leaves more disorder than a real glass has, and the composition may really crystallise or unmix. VASP then calculated the cells in r²SCAN+rVV10 at one k-point, without spin. A cell counts as relaxed if no force is over 0.15 eV/Å. A learned potential proposes how the ions follow a strain or a field, and directions in which it slides are pinned. That can leave one cell's modulus a fifth too high. The moduli are Voigt's averages, an upper bound. Neighbours are counted within 1.32 times the cation's usual distance to its three nearest anions, and their means are over the cations. The mean bond length averages each kind of bond's median. The formation energy is from the elements' crystals and molecules, whose runs had their own cutoff and k-meshes, with no correction. The electrons' responses are plain r²SCAN's. The spectrum is of independent electrons on a finer mesh, with the empty bands raised by HSE06's shift. Tauc's line is fitted where α is 30,000 to 200,000 per cm, and no gap is given where it ends well below the cells' lowest transitions. The index is at 633 nm, from ε∞ in a finite field, with that spectrum's dispersion.", "check_against_measurements": {"summary": "Against measurements on dense films and bulk glasses of oxides and oxynitrides, this method's mean error, and its root-mean-square error in a change, were: density 1% low and 5% (45 cases); Young's modulus 18% low and 21% (29 cases); index 1% high and 3% (34 cases); dielectric constant κ 3% low and 37% (76 cases); Tauc gap 13% low and 23% (31 cases, and 1 with no value). Over amorphous materials of all sorts, they were 1% high and 2% for 50 bond lengths, and 1% high and 13% for 53 coordination numbers. No formation energy or thermal conductivity was compared.", "properties": {"density": {"bar": "met", "least_change_taken_as_resolved": "12%"}, "Young's modulus": {"bar": "missed, with an error in a change of 21% (23% among films), against a bar of 11% and 64% for predicting no change", "least_change_taken_as_resolved": "26%"}, "refractive index": {"bar": "missed, with an error in a change of 4.1% among films, against a bar of 3.5% and 19% for predicting no change", "least_change_taken_as_resolved": "7%"}, "dielectric constant κ": {"bar": "missed, with an error in a change of 37% (45% among films), against a bar of 15% and 90% for predicting no change", "least_change_taken_as_resolved": "57%"}, "Tauc gap": {"bar": "missed, with an error in a change of 23%, against a bar of 9% and 39% for predicting no change", "least_change_taken_as_resolved": "26%"}, "mean bond length": {"bar": "missed, with an error in a change of 2.7% among films, against a bar of 2% and 22% for predicting no change", "least_change_taken_as_resolved": "4%"}, "mean coordination number": {"bar": "missed, with an error in a change of 13% (15% among films), against a bar of 10% and 69% for predicting no change", "least_change_taken_as_resolved": "17%"}}}, "atoms_in_the_cell": {"Hf": 31, "O": 66, "Si": 2}, "density_g_per_cm3": 8.717, "youngs_modulus_gpa": 126.084, "mean_coordination": 6.03, "mean_bond_length_angstrom": 2.074, "formation_energy_ev_per_atom": -3.651, "bulk_modulus_gpa": 104.459, "shear_modulus_gpa": 48.537, "failures": [], "structure_from_the_learned_potential": {"cubic_cell_side_angstrom": 10.848, "positions_angstrom": {"Hf": [[5.016, 1.478, 9.042], [4.601, 2.533, 3.209], [2.646, 7.625, 1.637], [3.147, 5.973, 4.361], [0.152, 9.082, 10.8], [9.305, 2.792, 2.368], [5.447, 7.088, 10.504], [10.366, 8.489, 3.56], [9.312, 5.435, 4.014], [10.277, 9.648, 7.166], [8.746, 6.314, 0.754], [6.094, 7.421, 5.295], [4.037, 4.206, 10.653], [3.026, 3.242, 6.256], [0.793, 4.678, 9.943], [3.628, 6.149, 7.824], [1.604, 3.722, 2.594], [1.938, 0.358, 3.378], [2.77, 9.279, 9.119], [1.528, 1.756, 0.019], [9.793, 3.781, 7.528], [7.177, 10.45, 3.736], [7.322, 2.807, 5.633], [4.695, 0.255, 6.062], [6.341, 5.181, 2.749], [6.871, 4.12, 8.683], [2.612, 8.706, 5.788], [0.376, 6.533, 6.502], [4.724, 10.278, 1.215], [8.084, 0.476, 0.79], [8.156, 7.56, 8.544]], "O": [[2.793, 1.928, 2.269], [6.801, 7.269, 7.102], [5.166, 5.418, 9.252], [10.844, 6.732, 4.455], [8.448, 0.93, 2.85], [0.985, 2.933, 6.776], [6.649, 6.474, 1.216], [9.781, 10.574, 0.355], [8.696, 3.619, 9.142], [2.604, 7.882, 3.887], [2.65, 4.927, 9.116], [0.323, 2.17, 1.654], [3.407, 9.855, 7.25], [2.213, 5.764, 2.57], [4.935, 3.956, 1.767], [5.32, 0.794, 2.674], [9.652, 7.655, 7.224], [8.621, 9.242, 4.357], [6.335, 2.435, 7.606], [2.061, 3.922, 0.623], [3.058, 10.456, 4.858], [0.58, 8.678, 5.725], [2.051, 7.549, 7.548], [6.058, 3.589, 4.175], [2.132, 5.431, 6.105], [4.596, 8.338, 1.085], [6.703, 8.689, 9.581], [4.392, 4.508, 6.818], [4.999, 6.337, 3.746], [0.006, 5.403, 8.251], [0.28, 10.31, 3.355], [3.02, 3.897, 4.145], [0.891, 1.993, 4.378], [3.85, 6.126, 0.536], [9.429, 7.852, 10.304], [0.465, 2.782, 9.535], [1.625, 10.683, 10.45], [10.665, 4.316, 3.014], [0.376, 0.337, 6.387], [7.411, 6.16, 4.35], [10.035, 4.995, 5.897], [8.256, 4.695, 2.132], [5.724, 3.084, 10.061], [8.385, 9.799, 8.099], [10.382, 5.323, 0.411], [6.804, 9.94, 1.717], [6.903, 0.462, 9.914], [3.392, 2.23, 10.159], [0.627, 8.256, 1.764], [9.448, 2.141, 6.277], [3.765, 1.655, 7.449], [0.552, 9.386, 8.688], [8.324, 2.387, 0.734], [5.733, 9.353, 4.895], [4.286, 10.537, 10.087], [8.633, 3.384, 4.231], [4.186, 7.794, 9.009], [7.821, 4.353, 6.864], [2.934, 9.96, 2.051], [4.031, 1.9, 5.05], [1.994, 8.029, 10.56], [5.824, 10.633, 7.768], [9.193, 7.14, 2.519], [6.606, 0.923, 5.23], [7.587, 6.043, 9.692], [4.132, 7.223, 5.985]], "Si": [[0.188, 1.829, 5.843], [6.932, 10.118, 8.804]]}}, "structure_relaxed_by_dft": {"cubic_cell_side_angstrom": 10.817, "positions_angstrom": {"Hf": [[4.995, 1.47, 9.014], [4.6, 2.534, 3.189], [2.637, 7.608, 1.629], [3.134, 5.952, 4.356], [0.148, 9.052, 10.753], [9.278, 2.786, 2.369], [5.431, 7.07, 10.464], [10.375, 8.451, 3.568], [9.29, 5.413, 4.023], [10.22, 9.635, 7.116], [8.716, 6.304, 0.766], [6.069, 7.394, 5.283], [4.022, 4.193, 10.618], [3.022, 3.236, 6.235], [0.797, 4.679, 9.929], [3.632, 6.139, 7.797], [1.597, 3.721, 2.584], [1.951, 0.366, 3.36], [2.745, 9.255, 9.075], [1.517, 1.754, 0.01], [9.777, 3.752, 7.529], [7.178, 10.405, 3.735], [7.289, 2.803, 5.634], [4.688, 0.255, 6.033], [6.316, 5.186, 2.74], [6.855, 4.118, 8.666], [2.593, 8.69, 5.767], [0.369, 6.51, 6.505], [4.717, 10.237, 1.204], [8.053, 0.47, 0.806], [8.136, 7.529, 8.524]], "O": [[2.795, 1.936, 2.243], [6.749, 7.224, 7.103], [5.149, 5.399, 9.219], [0.02, 6.686, 4.454], [8.44, 0.917, 2.849], [0.98, 2.928, 6.761], [6.634, 6.478, 1.219], [9.748, 10.543, 0.355], [8.67, 3.601, 9.139], [2.563, 7.863, 3.872], [2.645, 4.904, 9.065], [0.327, 2.164, 1.646], [3.399, 9.837, 7.223], [2.202, 5.748, 2.56], [4.923, 3.962, 1.753], [5.321, 0.798, 2.642], [9.612, 7.641, 7.189], [8.634, 9.223, 4.394], [6.316, 2.421, 7.579], [2.056, 3.907, 0.608], [3.072, 10.418, 4.825], [0.566, 8.651, 5.705], [2.046, 7.53, 7.527], [6.045, 3.59, 4.158], [2.131, 5.408, 6.104], [4.593, 8.3, 1.098], [6.68, 8.656, 9.567], [4.412, 4.512, 6.75], [4.974, 6.348, 3.723], [10.804, 5.403, 8.246], [0.297, 10.282, 3.351], [3.024, 3.889, 4.125], [0.905, 2.009, 4.355], [3.821, 6.111, 0.518], [9.395, 7.821, 10.272], [0.457, 2.788, 9.494], [1.613, 10.649, 10.404], [10.63, 4.306, 3.009], [0.415, 0.331, 6.354], [7.383, 6.146, 4.344], [10.007, 4.969, 5.899], [8.231, 4.69, 2.142], [5.707, 3.073, 10.034], [8.351, 9.772, 8.079], [10.358, 5.307, 0.438], [6.801, 9.878, 1.741], [6.862, 0.455, 9.91], [3.377, 2.216, 10.124], [0.621, 8.237, 1.752], [9.418, 2.112, 6.267], [3.751, 1.664, 7.421], [0.53, 9.353, 8.64], [8.279, 2.384, 0.745], [5.718, 9.323, 4.876], [4.271, 10.494, 10.054], [8.61, 3.37, 4.232], [4.174, 7.778, 8.98], [7.806, 4.348, 6.859], [2.925, 9.932, 2.031], [4.021, 1.895, 5.024], [1.983, 7.999, 10.519], [5.804, 10.604, 7.743], [9.175, 7.133, 2.528], [6.588, 0.922, 5.204], [7.554, 6.015, 9.676], [4.106, 7.208, 5.958]], "Si": [[0.195, 1.822, 5.82], [6.902, 10.087, 8.788]]}}, "run_times": ["melt and quench on the learned potential PET-MAD-S 1.6 (with VASP's single points, to correct its pressure), 6 runs (99 to 102 atoms): 3,833 to 7,954 s each on 4 vCPUs (AMD EPYC, Intel Xeon).", "r²SCAN+rVV10 relaxation in VASP, 6 runs (99 to 102 atoms): 247 to 1,957 s each on 16 vCPUs (AMD EPYC, Intel Xeon).", "r²SCAN response to a field in VASP, 4 runs (99 to 102 atoms): 782 to 1,871 s each on 16 vCPUs (AMD EPYC, Intel Xeon).", "r²SCAN+rVV10 force constants in VASP, 4 runs (99 to 102 atoms): 548 to 864 s each on 16 vCPUs (AMD EPYC, Intel Xeon).", "r²SCAN+rVV10 elastic constants in VASP, 6 runs (99 to 102 atoms): 797 to 1,305 s each on 16 vCPUs (AMD EPYC, Intel Xeon).", "HSE06 levels in VASP, 4 runs (99 to 102 atoms): 162 to 339 s each on 16 vCPUs (AMD EPYC, Intel Xeon).", "r²SCAN optical spectrum in VASP, 4 runs (99 to 102 atoms): 658 to 881 s each on 16 vCPUs (AMD EPYC, Intel Xeon)."]}